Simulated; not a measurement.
{"material": "amorphous SiO₂/largely crystalline HfO₂ with an oxide layer of 50% Ce and 50% Gd", "family": "dipole layers between amorphous silica and largely crystalline hafnia", "design": {"dopant": "Ce", "codopant": "Gd", "share": 50}, "added_cations_1e14_per_cm2": {"Ce": 3.63, "Gd": 3.63}, "method": "Learned potentials made this structure. NEP89 quenched the two films, and PET-MAD relaxed them, and then, with every mass set to 25 u, melted the middle of the stack at 5000 K, held it at 3200 K for 4.5 ps, cooled it to 1400 K in 9 ps and then to 100 K, and relaxed it. r²SCAN in VASP at 420 eV (PAW, Γ point, dipole correction) then relaxed it for up to 12 steps, towards 0.12 eV/Å. Atoms tagged 0 stayed where the potentials put them, and those tagged 2 moved as one body. A threshold shift is the vacuum step of a blank, which is the same stack with a layer of HfO₂, less this stack's. The learned potential is poor for open 4f shells, so it melted Y in place of Gd, and only the DFT relaxation tells the two apart. There Gd is trivalent, with its 4f electrons held in the core, so their levels are left out of the gap. Our DFT code has no PAW file of Eu, Gd or Yb with 4f in the core, so VASP calculated these cells. The undoped ones are our DFT code's.", "check_against_measurements": "This method missed its check: for six elements, differences between mean shifts were 0.32 V off, where 0.25 was allowed and predicting no change gives 0.44. That supports a large change's direction, and not its size. The other quantities are unchecked. No measured shift was compared for Ce. Measured with Gd alone, in other stacks: about −0.35 V from a cap of unknown dose, though +0.11 V without the gate's silicon overlayer (Caraveo-Frescas et al., Applied Physics Letters, 2012).", "limits": "There is no silicon channel, gate metal or fixed charge, and the layer was put at the interface by hand. The potentials have no explicit long-range electrostatics. PET-MAD's energies favour large dipoles more than r²SCAN's do, so it probably exaggerates differences between layers. The slab's free faces can set its gap. The melt's height is fixed by an assumed volume for each oxide, which the added thickness mostly repeats.", "note": "This is one small glass. Its step scatters from glass to glass by 0.6 to 1.2 V, depending on the layer, so only the mean of many is a prediction. A state's shares are of its weight inside VASP's PAW spheres, and another division would give other shares.", "zero_of_the_shifts": "The blank only adds HfO₂ to HfO₂, which should shift nothing, yet its vacuum step lies 0.26 ± 0.05 V from that of the stack with no layer, for an unknown cause. So the zero of these shifts is unsure by about that much, and those from the blank were mostly more negative than the measured ones.", "threshold_shift_of_all_cells_V": {"mean": -0.372, "standard_error": 0.061, "cells": 125, "mean_from_the_stack_with_no_layer": -0.116}, "r2SCAN": {"vacuum_step_hafnia_less_silica_eV": -1.595, "slab_gap_eV": 0.82, "highest_filled_state_shares": {"O": 0.97, "Si": 0.01, "Hf": 0.0, "Ce": 0.01, "Gd": 0.01}, "lowest_empty_state_shares": {"O": 0.01, "Si": 0.0, "Hf": 0.0, "Ce": 0.99, "Gd": 0.0}, "threshold_shift_V": -0.332, "largest_force_left_eV_per_angstrom": 0.173, "dopants": {"Ce": {"effective_coordination_number": 4.7, "oxygen_bond_angstrom": 2.211, "share_of_its_oxygens_on_Si": 0.45, "share_of_its_oxygens_on_Hf": 0.55}, "Gd": {"effective_coordination_number": 4.54, "oxygen_bond_angstrom": 2.256, "share_of_its_oxygens_on_Si": 0.67, "share_of_its_oxygens_on_Hf": 0.44}}, "Si_O_Si_bridges": 39, "oxygens_on_one_Si": 18, "O_O_bonds": 0}, "structure_from_the_learned_potentials": {"cell_angstrom": [10.5, 10.5, 29.0], "elements": "O O O O Si O O Si Si Si O O Si O O O O Si Si O O O O O Si Si O Si O O O O O Si Si Si O Si Si Si Si O O O O O O Si O O O O O O O O O O Si Si Si O O Si O O Si O O O Si O O O O O Hf O O Hf O O O O Hf O O O O O O O Hf O Hf O Hf O O Hf O O Hf Hf Hf Hf O Hf Hf O O Hf O O Hf O O O O O O Hf Hf O Hf O O O O O Hf Hf Hf O O Hf O Hf O O Hf O O O O Ce O Gd O Ce O O O O O Gd O O O O Gd O O Ce Gd Ce", "tags": "1011010000011000100100010110010101111111100011011001010111101110100100012111122221221221111122111222111211122112121221212111211212122222122112221111111111111111111111", "positions_angstrom": [[2.961, 7.693, 9.312], [8.428, 9.501, 7.205], [1.21, 2.652, 9.411], [8.557, 5.95, 13.677], [6.46, 1.243, 5.729], [7.686, 7.85, 12.141], [7.334, 5.438, 5.446], [0.918, 10.482, 6.243], [5.293, 10.36, 7.974], [8.407, 6.592, 5.904], [3.147, 2.494, 5.812], [6.783, 5.224, 11.544], [6.624, 8.258, 11.038], [2.041, 4.934, 5.782], [6.105, 4.55, 7.696], [6.341, 0.931, 7.321], [5.208, 0.172, 9.575], [0.314, 2.493, 8.056], [7.405, 8.448, 7.901], [1.773, 10.27, 9.853], [0.814, 1.424, 6.966], [8.409, 8.034, 5.074], [5.873, 8.886, 7.512], [4.628, 4.992, 10.057], [0.693, 5.272, 6.65], [5.591, 9.746, 13.339], [7.024, 10.302, 13.881], [3.574, 0.929, 5.857], [9.287, 2.164, 8.449], [5.388, 2.685, 9.302], [3.861, 0.274, 7.333], [2.068, 8.342, 12.324], [2.281, 0.068, 5.345], [0.602, 9.526, 9.069], [0.531, 5.414, 11.621], [8.226, 5.247, 12.238], [5.69, 1.901, 11.819], [1.559, 6.943, 9.244], [9.119, 1.212, 9.779], [0.702, 2.026, 15.397], [1.071, 7.803, 13.447], [7.872, 6.982, 7.396], [10.147, 10.115, 5.295], [5.003, 0.852, 5.059], [5.75, 9.537, 11.688], [0.346, 7.997, 9.541], [0.218, 3.897, 7.315], [5.944, 1.531, 10.265], [8.306, 5.894, 18.253], [9.927, 5.966, 5.879], [1.153, 6.205, 7.878], [5.309, 7.262, 10.981], [7.592, 0.254, 5.069], [9.46, 5.623, 11.238], [3.555, 4.084, 7.823], [7.572, 1.251, 10.278], [0.778, 3.828, 11.902], [4.384, 5.357, 12.757], [1.013, 2.437, 11.025], [6.264, 4.364, 6.064], [5.214, 5.675, 11.408], [9.671, 10.268, 9.377], [1.5, 5.84, 10.448], [4.898, 4.13, 8.736], [8.51, 3.728, 12.78], [6.743, 2.852, 5.614], [3.355, 4.049, 6.197], [2.36, 1.851, 11.722], [0.94, 9.397, 7.447], [4.732, 4.597, 5.509], [8.635, 9.6, 5.596], [7.29, 8.476, 9.555], [4.484, 9.526, 22.126], [0.574, 9.071, 17.76], [9.845, 2.1, 14.461], [5.545, 6.26, 18.708], [1.952, 2.457, 19.848], [7.253, 0.78, 23.885], [1.955, 9.524, 21.919], [0.713, 2.526, 23.508], [7.253, 7.782, 23.897], [6.295, 6.007, 15.149], [7.253, 4.275, 23.892], [4.81, 4.28, 23.934], [6.394, 4.098, 15.97], [4.81, 7.774, 23.937], [4.488, 2.528, 22.121], [3.066, 4.276, 20.298], [3.242, 2.646, 18.305], [8.443, 4.277, 20.266], [2.032, 2.487, 14.573], [1.866, 7.945, 14.888], [5.958, 2.527, 23.514], [9.732, 9.526, 22.128], [4.169, 7.703, 18.514], [4.487, 4.77, 16.447], [9.619, 4.286, 17.926], [4.811, 0.779, 23.937], [7.204, 6.035, 21.936], [5.957, 9.526, 23.517], [0.726, 0.802, 19.476], [3.08, 7.826, 20.27], [9.503, 7.657, 18.183], [0.708, 6.027, 23.51], [7.233, 2.582, 19.711], [1.602, 9.41, 19.822], [6.008, 0.967, 19.602], [3.37, 7.777, 22.405], [5.952, 6.028, 23.517], [3.789, 7.908, 16.556], [2.984, 5.95, 18.392], [8.617, 7.778, 22.419], [5.873, 4.15, 20.024], [7.203, 9.528, 21.932], [4.41, 4.382, 18.542], [4.487, 6.029, 22.118], [10.065, 4.28, 23.939], [10.103, 8.445, 13.627], [2.006, 7.78, 23.883], [8.401, 0.81, 20.327], [9.733, 6.03, 22.124], [1.522, 5.878, 19.7], [7.208, 9.697, 19.811], [3.15, 0.758, 20.284], [3.373, 4.278, 22.402], [2.937, 9.481, 18.328], [0.607, 3.973, 19.444], [1.96, 2.529, 21.919], [8.076, 7.753, 20.168], [2.006, 4.274, 23.877], [2.165, 9.359, 16.371], [3.375, 0.777, 22.403], [8.621, 4.279, 22.417], [10.066, 0.778, 23.937], [9.736, 2.53, 22.125], [0.712, 9.524, 23.509], [0.294, 6.028, 17.984], [8.623, 0.778, 22.414], [2.006, 0.775, 23.873], [8.441, 4.293, 16.132], [7.136, 5.838, 19.864], [1.957, 6.033, 21.924], [10.064, 7.775, 23.941], [7.208, 2.533, 21.93], [5.579, 9.11, 18.78], [4.338, 6.547, 14.876], [6.077, 2.791, 14.524], [3.309, 9.154, 10.816], [0.833, 6.112, 13.11], [3.786, 2.251, 13.313], [0.368, 3.238, 16.506], [10.016, 1.709, 11.079], [6.007, 3.074, 17.755], [8.936, 7.752, 16.223], [3.61, 0.274, 16.272], [7.62, 1.848, 13.25], [5.398, 8.307, 14.048], [0.825, 0.579, 16.13], [8.444, 9.521, 18.26], [0.45, 7.714, 19.931], [9.819, 0.62, 17.891], [8.69, 2.49, 18.276], [4.27, 0.188, 13.448], [8.107, 7.996, 14.361], [9.87, 4.352, 14.498], [4.439, 0.753, 18.123]]}, "structure_after_r2SCAN": {"cell_angstrom": [10.5, 10.5, 29.0], "elements": "O O O O Si O O Si Si Si O O Si O O O O Si Si O O O O O Si Si O Si O O O O O Si Si Si O Si Si Si Si O O O O O O Si O O O O O O O O O O Si Si Si O O Si O O Si O O O Si O O O O O Hf O O Hf O O O O Hf O O O O O O O Hf O Hf O Hf O O Hf O O Hf Hf Hf Hf O Hf Hf O O Hf O O Hf O O O O O O Hf Hf O Hf O O O O O Hf Hf Hf O O Hf O Hf O O Hf O O O O Ce O Gd O Ce O O O O O Gd O O O O Gd O O Ce Gd Ce", "tags": "1011010000011000100100010110010101111111100011011001010111101110100100012111122221221221111122111222111211122112121221212111211212122222122112221111111111111111111111", "positions_angstrom": [[2.986, 7.721, 9.295], [8.428, 9.501, 7.205], [1.24, 2.599, 9.392], [8.647, 5.705, 13.496], [6.46, 1.243, 5.729], [7.843, 7.675, 12.034], [7.334, 5.438, 5.446], [0.918, 10.482, 6.243], [5.293, 10.36, 7.974], [8.407, 6.592, 5.904], [3.147, 2.494, 5.812], [6.836, 5.104, 11.384], [6.758, 8.196, 11.007], [2.041, 4.934, 5.782], [6.105, 4.55, 7.696], [6.341, 0.931, 7.321], [5.225, 0.149, 9.575], [0.314, 2.493, 8.056], [7.405, 8.448, 7.901], [1.709, 10.283, 9.86], [0.814, 1.424, 6.966], [8.409, 8.034, 5.074], [5.873, 8.886, 7.512], [4.604, 5.029, 10.006], [0.693, 5.272, 6.65], [5.679, 9.531, 13.33], [7.028, 10.116, 14.024], [3.574, 0.929, 5.857], [9.287, 2.164, 8.449], [5.399, 2.69, 9.312], [3.861, 0.274, 7.333], [2.042, 8.239, 12.203], [2.281, 0.068, 5.345], [0.576, 9.492, 9.058], [0.593, 5.239, 11.481], [8.287, 5.027, 12.057], [5.613, 1.775, 11.784], [1.606, 6.925, 9.232], [9.127, 1.176, 9.75], [0.653, 1.616, 15.187], [1.066, 7.612, 13.295], [7.872, 6.982, 7.396], [10.147, 10.115, 5.295], [5.003, 0.852, 5.059], [6.023, 9.507, 11.696], [0.378, 7.964, 9.557], [0.218, 3.897, 7.315], [5.94, 1.507, 10.236], [8.253, 5.452, 17.979], [9.927, 5.966, 5.879], [1.153, 6.205, 7.878], [5.418, 7.239, 10.958], [7.592, 0.254, 5.069], [9.525, 5.362, 11.044], [3.555, 4.084, 7.823], [7.588, 1.263, 10.316], [0.883, 3.674, 11.857], [4.468, 5.284, 12.651], [1.085, 2.269, 10.985], [6.264, 4.364, 6.064], [5.296, 5.649, 11.318], [9.629, 10.215, 9.349], [1.585, 5.747, 10.366], [4.898, 4.13, 8.736], [8.513, 3.503, 12.599], [6.743, 2.852, 5.614], [3.355, 4.049, 6.197], [2.44, 1.675, 11.677], [0.94, 9.397, 7.447], [4.732, 4.597, 5.509], [8.635, 9.6, 5.596], [7.356, 8.485, 9.531], [4.394, 9.05, 21.793], [0.528, 8.649, 17.541], [9.845, 1.77, 14.198], [5.489, 5.812, 18.402], [1.905, 2.005, 19.528], [7.163, 0.304, 23.553], [1.865, 9.049, 21.587], [0.623, 2.051, 23.175], [7.163, 7.307, 23.564], [6.377, 5.686, 15.009], [7.163, 3.8, 23.559], [4.72, 3.805, 23.601], [6.444, 3.774, 15.753], [4.719, 7.299, 23.604], [4.398, 2.053, 21.788], [3.018, 3.824, 19.976], [3.217, 2.204, 18.005], [8.376, 3.815, 19.936], [2.001, 2.156, 14.444], [1.896, 7.602, 14.712], [5.868, 2.051, 23.182], [9.641, 9.05, 21.796], [4.115, 7.249, 18.255], [4.484, 4.354, 16.126], [9.558, 3.827, 17.742], [4.721, 0.303, 23.604], [7.114, 5.56, 21.604], [5.866, 9.05, 23.185], [0.697, 0.354, 19.188], [2.996, 7.338, 19.967], [9.483, 7.18, 17.956], [0.618, 5.551, 23.178], [7.14, 2.141, 19.4], [1.526, 8.95, 19.519], [5.985, 0.496, 19.28], [3.28, 7.301, 22.073], [5.862, 5.552, 23.185], [3.813, 7.573, 16.324], [2.943, 5.504, 18.063], [8.527, 7.303, 22.086], [5.802, 3.708, 19.728], [7.113, 9.052, 21.6], [4.358, 3.933, 18.225], [4.397, 5.553, 21.785], [9.975, 3.805, 23.606], [10.133, 8.295, 13.558], [1.916, 7.304, 23.551], [8.355, 0.326, 19.986], [9.643, 5.555, 21.792], [1.502, 5.416, 19.401], [7.164, 9.218, 19.496], [3.11, 0.316, 19.966], [3.283, 3.802, 22.07], [2.898, 9.029, 18.072], [0.566, 3.516, 19.204], [1.87, 2.054, 21.587], [8.024, 7.286, 19.879], [1.916, 3.798, 23.544], [2.086, 8.986, 16.157], [3.285, 0.301, 22.07], [8.531, 3.803, 22.085], [9.976, 0.303, 23.604], [9.646, 2.055, 21.792], [0.621, 9.049, 23.177], [0.253, 5.542, 17.734], [8.533, 0.302, 22.082], [1.916, 0.299, 23.541], [8.475, 3.894, 15.895], [7.063, 5.385, 19.553], [1.867, 5.558, 21.591], [9.974, 7.299, 23.608], [7.118, 2.057, 21.598], [5.523, 8.639, 18.529], [4.392, 6.244, 14.706], [6.11, 2.496, 14.309], [3.309, 9.212, 10.814], [0.839, 5.956, 12.952], [3.87, 1.98, 13.323], [0.308, 2.699, 16.396], [10.062, 1.591, 11.054], [5.995, 2.692, 17.482], [9.126, 7.191, 15.988], [3.495, -0.094, 16.021], [7.763, 1.526, 13.011], [5.498, 8.039, 13.907], [0.743, 0.113, 15.812], [8.368, 9.012, 17.926], [0.401, 7.241, 19.643], [9.716, 0.198, 17.623], [8.581, 2.057, 17.993], [4.289, -0.111, 13.315], [8.148, 7.708, 14.248], [9.954, 4.088, 14.311], [4.385, 0.282, 17.869]]}, "run_times": ["melt and quench of 2 cells with the learned potential PET-MAD, 64 runs (166 atoms): 2,301 to 6,951 s each on 4 vCPUs (AMD EPYC, Intel Xeon).", "r²SCAN relaxation in VASP, 128 runs (166 atoms): 1,410 to 22,341 s each on 16 vCPUs (AMD EPYC, Intel Xeon).", "HSE06 single point in VASP, 4 runs (166 atoms): 1,555 to 2,785 s each on 16 vCPUs (AMD EPYC, Intel Xeon)."]}